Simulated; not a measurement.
{"formula": "C2HCuN4O2", "space_group": "P2_12_12_1", "property": "spin–orbit splittings at the band edges", "method": {"name": "r²SCAN with spin–orbit coupling", "program": "dft", "known_error": "In our tests on 11 semiconductors with no atom heavier than tellurium, r²SCAN's split-off energies were typically 5% under the measured ones (in Carrier and Wei, arXiv:cond-mat/0403409), while its gaps are usually too narrow, and its spin splittings have had only one test against measurement (Sakano et al., arXiv:1205.3005)."}, "notes": ["The bands, and so the gap, were made self-consistent with spin–orbit coupling, with no atom moved.", "Coordinates of k are in the reciprocal axes of the conventional cell.", "The remaining notes are on the crystal's structure and ground state.", "r²SCAN+rVV10 puts Cu's and Ag's filled d levels too high, so such a compound's gap is typically 0.6 to 1.1 eV too narrow, and can close."], "caution": "The crystal's structure or ground state is in some doubt; see the notes after the results.", "values": {"r²SCAN_gap_without_the_coupling_eV": 0.95, "r²SCAN_gap_with_the_coupling_eV": 0.92, "valence_top_at": "near k = (0, 0.29, 0)", "conduction_bottom_at": "near k = (0.36, 0.01, 0.01)", "valence_spin_splitting_meV": 32, "conduction_spin_splitting_meV": 10}, "structure": {"cell": {"a": 4.809, "b": 9.229, "c": 10.337}, "sites": [["Cu", "4a", 0.1647, 0.1456, 0.4148], ["C", "4a", 0.0488, 0.3941, 0.2431], ["C", "4a", 0.2192, 1.0009, 0.6661], ["O", "4a", 0.0461, 0.3109, 0.7733], ["O", "4a", 0.1356, 0.4173, 0.9581], ["N", "4a", 0.0003, 0.4042, 0.8572], ["N", "4a", -0.0126, 0.8286, 0.1423], ["N", "4a", 0.1308, 0.0022, 0.2757], ["N", "4a", 0.2004, 0.8968, 0.0826], ["H", "4a", 0.205, 0.3615, 0.1744]], "relaxed_in": "r²SCAN+rVV10", "starting_structure": "a measured one from the Crystallography Open Database"}, "ground_state": {"method": "r²SCAN+rVV10", "program": "dft", "energy_above_hull_meV_per_atom": 504, "magnetic_order": "none"}, "notes_on_the_results": {"notes": ["Without the coupling, neither edge is a threefold level that lies clear of the other bands, so no split-off energy is given.", "Spins at the valence edge: the band's two branches lie 32 meV apart. The edge lies 0.142 Å⁻¹ from the zone-boundary point k = (0, 0.5, 0), where time reversal makes them meet, and 29 meV higher than the band there. The mean of the two branches is higher at the edge too, and without the coupling the edge already lies 0.16 Å⁻¹ from that point. So it has been moved by something besides the splitting, and no linear coefficient describes it. Close to that point the band's branches part by 2αk, with α of 0.39 eV Å along [0 1 0] and next to nothing across it, which doesn't count as the edge's.", "Spins at the conduction edge: the band's two branches lie 9.7 meV apart. The edge lies 0.182 Å⁻¹ from the zone-boundary point k = (0.5, 0, 0), where time reversal makes them meet, and 30 meV lower than the band there. That is more than the splitting, so the edge has been moved by something else, and no linear coefficient describes it. Close to that point the band's branches part by 2αk, with α of 0.35 eV Å along [1 0 0] and next to nothing across it, which doesn't count as the edge's.", "The remaining notes are on the crystal's structure and ground state.", "Its volume ends 5% smaller than in the measured structure from which it began."]}, "run_times": {"this_property": ["r²SCAN single point (40 atoms, 24 k-points): 25 s on 4 vCPUs (AMD EPYC).", "r²SCAN single point (40 atoms, 84 k-points): 16 s on 16 vCPUs (AMD EPYC).", "r²SCAN single point with band energies, 2 runs (40 atoms, 60 k-points): 23 s (bands at 20 k-points) and 44 s (bands at 92 k-points) on 16 vCPUs (AMD EPYC).", "r²SCAN+SOC single point with band energies (40 atoms, 32 k-points, with a search for the band edges over many further k-points): 2.9 min on 16 vCPUs (AMD EPYC).", "Together these used 69 vCPU-minutes."]}}